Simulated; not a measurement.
{"formula": "RbLiMoO4", "space_group": "Cc", "property": "point defect", "of": {"defect": "Rb vacancy"}, "method": {"name": "r²SCAN supercell at one k-point, searched from several starting structures in PBEsol, corrected for its size, and set against HSE06's band edges", "program": "VASP 6.6.1, with our DFT code for the band edges and the permittivity, and pydefect 0.10.1 for the correction", "known_error": "This sort of defect wasn't checked systematically, but donors' levels deeper than 0.1 eV were 0.4 eV from measured ones on average, and anion vacancies' 0.6 eV, and localised holes were up to 0.8 eV too deep; formation energies were 0.5 eV off for Schottky and Frenkel pairs, nearly all in halides, and a like calculation of neutral oxygen vacancies was 0.8 eV off."}, "notes": ["Charges from +1 to −1 were calculated, in a supercell of 56 atoms whose images lie 11.2 Å apart. There, at one mean-value k-point, away from Γ, VASP relaxed five defect structures with PBEsol, and then, with r²SCAN, the best at each charge that the defect held. A relaxation stops, often at its first step in the second functional, once it is predicted to gain under 4 meV more in the first or 8 meV in the second, and that gain is counted. One that runs out of steps may have up to 50 meV left. The size correction (after Kumagai and Oba) uses a static permittivity of 4.9 to 5.7 by axis.", "In such a compound of Mo, HSE06's gap may be too wide as well as too narrow, and the levels' depths err with it. The edges' error also passes into the formation energies of charged states, and of those with a shallow or localised carrier.", "The remaining notes are on the crystal's structure and ground state.", "In a wide-gap oxide of Ti, V, Nb, Ta, Mo or W, the gap in r²SCAN is typically 0 to 15% below the measured edge of absorption, by our tests."], "caution": "Some of these results are doubtful; see the notes after them.", "values": {"host_band_gap_eV": 6.14, "stable_charges": [0, -1], "further_charges_may_be_stable": true, "transition_levels": [{"charges": "0/-1", "above_valence_band_eV": 1.5, "below_conduction_band_eV": 4.63, "kind": "hole localised at the defect"}], "formation_energy_with_fermi_level_at_valence_band_top_eV": {"0": 2.31, "-1": 3.81}, "formation_energy_with_fermi_level_in_mid_gap_eV": 0.74, "growth_for_these_energies": {"favours_the_defect": "most", "chemical_potentials_from_elements_at_0_K_eV": {"Rb": -3.24}, "in_equilibrium_with": ["O₂ gas at 1000 K and 1 bar", "solid Li₂MoO₄ from the Materials Project", "solid Rb₄Mo₅O₁₇ (structure by analogy)"]}, "opposite_growth": {"chemical_potentials_from_elements_at_0_K_eV": {"Rb": -1.41}, "in_equilibrium_with": ["solid Rb₂MoO₄ from the Materials Project", "solid Li₄MoO₅", "solid Li₅Mo₃O₈ from our own calculations"], "adds_to_formation_energy_eV": 1.83}, "unpaired_electrons": {"0": 1, "-1": 0}, "capture_of_a_carrier": {"charge_before": 0, "captures": "electron", "zero_phonon_line_eV": 4.63, "relaxation_energy_eV": 0.94, "mean_phonon_energy_meV": 77, "huang_rhys_factor": null, "classical_barrier_to_nonradiative_capture_eV": 3.62, "emission_peak_if_radiative_eV": 3.69, "emission_width_at_300_K_eV": 0.67}}, "structure": {"cell": {"a": 9.717, "b": 5.668, "c": 10.034, "beta": 111.07}, "sites": [["Rb", "4a", 0, 0.2187, 0], ["Li", "4a", 0.1194, 0.2407, 0.3708], ["Mo", "4a", 0.2444, 0.2499, 0.7468], ["O", "4a", 0.1152, 0.0594, 0.7783], ["O", "4a", 0.2022, 0.4546, 0.2739], ["O", "4a", 0.236, 0.2118, 0.5693], ["O", "4a", 0.4243, 0.1851, 0.8661]], "relaxed_in": "r²SCAN", "starting_structure": "a calculated one from the Materials Project"}, "ground_state": {"method": "r²SCAN", "program": "our DFT code", "energy_above_hull_meV_per_atom": 0, "magnetic_order": "none"}, "notes_on_the_results": {"notes": ["Aligned by the mean electrostatic potential, HSE06's valence-band top lies 0.71 eV below r²SCAN's, and its conduction-band bottom 0.38 eV above r²SCAN's, whose gap is 5.04 eV with the supercell's settings. Unless it is said below, a deep level stays put while those edges move, so its depth changes by that edge's shift.", "At the level (0/−1) the hole is localised on a single O (one with 1 Li, 1 Mo and 1 Rb neighbours). Its energy is taken from the orbital that it empties, in the distorted cell with that orbital filled, since r²SCAN would spread it out, and moves with the valence-band top from r²SCAN to HSE06. It isn't known whether the defect can turn positive, since no starting structure put a second hole into the first one's distortion.", "At a charge of −1, its 8 nearest O (at first 2.92 to 3.28 Å away) move about 0.1 Å outwards, and its 3 nearest Li (at first 3.30 to 3.48 Å away) move about 0.1 Å inwards. At a charge of 0 the defect has the localised hole. 70% of its orbital is on one O, with 23% in all on two more O nearby. The first O's bond to Mo, of 1.76 Å, lengthens by 0.11 Å, its bond to Li, of 1.90 Å, lengthens by 0.09 Å, and its bond to Rb, of 2.90 Å, lengthens by 0.14 Å.", "At a charge of 0 the defect can capture an electron from the conduction-band bottom, which frees 4.63 eV. The atoms then move, by 4.4 amu^½ Å in mass-weighted distance, and give 0.94 eV to phonons, so the emission peaks at 3.69 eV. Of that relaxation, 0.39 eV is the correction for the cell's size, mostly for the ions' polarisation beyond it. The motion and its forces are only those within the cell. By the forces that set off that motion, the phonons' mean energy is 77 meV, and so the Huang–Rhys factor is 12. That makes the band 0.63 eV wide at half its height in the cold, and 0.67 eV at 300 K. The two states' parabolas cross 3.6 eV up, which is the classical barrier to capture without light. Any error in HSE06's gap passes into these energies. Stiff modes rule the phonons' mean energy, and far softer ones the atoms' motion, so that Huang–Rhys factor can't be trusted. The electron is taken from its band's edge, though by this method it first traps itself in this crystal, by 1.07 eV, which would lower the zero-phonon line by as much. In our tests in GaN, this method's emission peaks were 0.15 to 0.9 eV too low.", "By this method a hole also traps itself in the perfect crystal, by 0.73 eV, so no more than the rest of its depth binds it to the defect.", "O₂ is taken as no richer than at 1000 K and 1 bar, and all else is at 0 K. With the Fermi level less than 2.33 eV below the conduction-band bottom its energy is below zero, so it would form until it had pushed the Fermi level back."]}, "run_times": {"this_property": ["Our DFT code, r²SCAN single point (14 atoms, 32 k-points): 12 s on 4 vCPUs (Intel Xeon).", "Our DFT code, HSE06 single point with band energies (14 atoms, 24 k-points, bands at 2 k-points): 59 s on 16 vCPUs (Intel Xeon).", "Our DFT code, r²SCAN single point with band energies (14 atoms, 75 k-points, bands at 4 k-points): 20 s on 4 vCPUs (Intel Xeon).", "Our DFT code, r²SCAN DFPT Γ-point phonons, permittivity and Born charges with their ground state (14 atoms, 32 k-points, further k-points of its own for the field's response): 32 s on 16 vCPUs (AMD EPYC).", "pydefect, finite-size charge corrections, 13 runs: 2 to 3 s each on 4 vCPUs (AMD EPYC), summing to 30 s.", "Its runs, timed or not, include those on the perfect crystal, and any on an element, but not those behind its hull of competing phases."]}}